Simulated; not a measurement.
{"property": "adsorption energy", "adsorbate": "Cl2", "adsorbate_name": "chlorine", "adsorbate_formula": "Cl2", "surface": "bare β-Ga₂O₃(010)", "series": ["Adsorption of chlorinating gases on bare β-Ga₂O₃(010), changing the gas", "Adsorption of Cl2 on bare oxides, changing the oxide", "Adsorption of Cl2 on β-Ga₂O₃(010), changing how the surface is ended"], "definition": "The energy of the slab with one adsorbate, less those of the relaxed clean slab and the free adsorbate, so that a negative one means binding. It has no zero-point, thermal or spin–orbit term.", "method": "Plane-wave PAW DFT, with a dipole correction and Gaussian smearing of 0.01 eV, extrapolated to none. r²SCAN+rVV10 relaxed the slabs at a cutoff of 570 eV with the Γ point. rev-vdW-DF2, RPBE-D3, HSE06-D3 and ωB97M-V are self-consistent single points on those structures, at 510 eV (570 for ωB97M-V). D3 is the dftd3 library's, with zero damping for RPBE and Becke–Johnson damping for HSE06. The free adsorbate is in a box, at Γ. The DFT code's cutoffs are the middle of a smooth edge, and its single points have its search for lower electronic states. The slab's runs have no spin, and that with the adsorbate was tested for a magnetic state.", "slab": "The slab was cut from the bulk crystal, with 6 planes, of which the lowest 2 are held. Its back is bare and relaxed. Its cell has 48 Ga and 72 O, and one adsorbate on one side, which is 0.73 per nm².", "search": "The learned potential PET-MAD with D3 proposed poses from 80 starts and 24 further moves, and a second search proposed other sites for a product. DFT took a few steps in 13 trials, and went on to relax 9. The search was for the whole molecule, and didn't look for its reactions, whose products may lie much lower. Starts were put in contact, so a barrier may lie between the gas and a structure here.", "known_errors": "Against 25 measured energies of small molecules on bare MgO, TiO₂ and ZnO, r²SCAN+rVV10 passed our check. It missed them by 0.12 eV on average (20% of their mean), always binding too strongly, and changes between like cases by 0.08 eV (23%). The other methods' errors in the energies were 9% in rev-vdW-DF2, 17% in RPBE-D3, 24% in HSE06-D3 and 19% in ωB97M-V. None of those adsorbates had Cl, so this case counts as unchecked. In 76 adsorptions of molecules on silicon and, less often, its oxide and nitride, mostly weak ones, the mean differences from our values corrected to CCSD(T) were 8% (0.05 eV) for r²SCAN+rVV10, 10% for rev-vdW-DF2, 12% for ωB97M-V, 15% for RPBE-D3 and 17% for HSE06-D3. In 70 random cases, two searches that were at least as thorough as this one differed by over 0.05 eV in five (by up to 1.2 eV, or about 50%), and in a sixth only one of them found a minimum with the molecule whole. So a lower structure is missed in a few per cent or more. In 25 cases, 1.3 to 2 times the area moved the energy by 0.02 eV on average (1%), and 0.19 at most. In 27 cases on nine crystalline faces, a slab half as thick again moved it by 0.01 eV on average (1%) and 0.08 at most, but on rutile TiO₂(110) the thickness moved it by up to 0.3 eV (12%).", "notes": ["The energies here count from a higher, metastable form."], "adsorption_energy_eV": {"r²SCAN+rVV10": -0.88, "rev-vdW-DF2": -0.77, "RPBE-D3": -0.63, "HSE06-D3": -0.72, "ωB97M-V": -0.56}, "agreement": "The 5 functionals agree on the sign. They span 0.32 eV, or 36% of r²SCAN+rVV10's value.", "lower_product_from_another_start": {"about": "So in r²SCAN+rVV10 the whole adsorbate is at best metastable. The barrier to this wasn't calculated and may be high, and other products may lie lower.", "binding": "It is split into Cl (bonded to the surface's O) and Cl (bonded to the surface's Ga). Within the adsorbate 1 Cl–Cl bond opened.", "energy_from_the_same_zero_eV": {"r²SCAN+rVV10": -1.99, "rev-vdW-DF2": -1.61, "RPBE-D3": -1.42, "HSE06-D3": -1.94, "ωB97M-V": -1.92}}, "log10_of_the_desorption_rate_per_s": {"about": "Only an estimate, which takes the binding energy for the barrier. Its prefactor of 1e15 per second is assumed, and could be off by two or three powers of ten. Each 0.1 eV of error in the energy is about another, and r²SCAN+rVV10 mostly binds too strongly, so the true rate is probably higher, and may lie outside the range. A reaction may come first.", "150 °C": {"r²SCAN+rVV10": 5, "range_over_the_functionals": [5, 8]}, "300 °C": {"r²SCAN+rVV10": 7, "range_over_the_functionals": [7, 10]}}, "in_r²SCAN+rVV10": {"geometry": {"about": "A bond here is a distance within 0.4 Å of the sum of two covalent radii, or 0.3 Å with H.", "binding": "1 of its Cl is bonded to 1 Ga of the surface.", "bonds_to_the_surface": {"adsorbate Cl to surface Ga (which had bonds to 3 O)": {"ang": [2.46], "bond_index_ICOBI": [0.4]}}, "height_of_its_lowest_Cl_over_the_outermost_O_ang": 1.61, "its_most_changed_bonds_free_and_adsorbed_ang": {"Cl–Cl": [[1.99, 2.098]]}, "largest_move_in_the_slab_but_for_H_ang": {"Ga": 0.25}, "shortest_distance_to_its_periodic_images_ang": 10.84}, "parts_of_the_energy_eV": {"straining_the_slab": 0.24, "straining_the_adsorbate": 0.1, "joining_the_two_in_those_shapes": -1.22}, "rVV10's_term_within_the_whole_eV": -0.21, "bader_charges_e": {"net_on_the_adsorbate's_atoms": -0.11, "at_its_closest_bonds_before_and_after": {"adsorbate Cl": [0.0, 0.01], "surface Ga (which had bonds to 3 O)": [1.85, 1.88]}}, "dipole_of_the_free_adsorbate_debye": 0.0, "shift_of_the_vacuum_level_on_adsorption_eV": -0.02, "vibrations": {"about": "Harmonic and unscaled. The slab is fixed but for atoms bonded to the adsorbate (unless 6.5 or more times as heavy as their partner), so some modes are partly the slab's. The zero-point change is with all of it fixed. The adsorbed list has only modes with over 12% of their kinetic energy on the adsorbate. Modes against the surface are rough, and those under 100 cm⁻¹ aren't listed.", "free_per_cm": [554], "adsorbed_per_cm": [405, 234, 173, 166, 100], "change_of_zero_point_energy_on_adsorption_eV": 0.03}, "other_relaxed_structures": [{"binding": "1 of its Cl is bonded to 1 Ga of the surface; 1 of its Cl is bonded to 1 O of the surface. Within the slab 1 Ga–O bond formed.", "closest_bonds": ["adsorbate Cl to surface Ga (which had bonds to 3 O), 2.29 Å", "adsorbate Cl to surface O (which had bonds to 2 Ga), 1.80 Å"], "energy_from_the_same_zero_eV": -0.84}, {"binding": "Its Cl is near enough to the surface's Ga for a long or partial bond.", "closest_bonds": ["adsorbate Cl to surface Ga (which had bonds to 4 O), 2.81 Å"], "energy_from_the_same_zero_eV": -0.66}], "structure": {"about": "In Å, from the slab's nearest atom, with z along the outward normal.", "cell_ang": [[11.595, 0.0, 0.0], [-2.913, 11.854, 0.0], [0.0, 0.0, 25.0]], "adsorbate": ["Cl 1.66 -2.78 2.98", "Cl 0.88 -1.46 1.55"], "nearest_atoms_of_the_slab": ["O 0.00 0.00 0.00", "Ga 1.15 -3.14 -0.23", "O 2.61 0.45 -0.07", "O 1.30 -1.92 -1.61", "O -0.39 -3.94 -0.10", "Ga -1.66 -0.40 -0.42", "Ga 1.13 0.01 -1.55", "O 2.68 -4.11 -0.11", "Ga 4.15 -0.41 -0.39", "O -1.78 -1.79 -1.59"]}}, "orbital_levels_from_the_vacuum_eV": {"about": "A thin slab's edges differ from a thick crystal's, and may be those of either face. An empty level within 1.2 eV of the vacuum is left out.", "r²SCAN+rVV10": {"clean_slab_over_the_whole_zone": {"highest_filled": -6.41, "lowest_empty": -4.49}, "free_adsorbate": {"highest_filled": -7.58, "lowest_empty": -4.12}, "with_the_adsorbate_on_the_mesh": {"highest_filled": -6.39, "lowest_empty": -4.63, "shares_of_those_on_the_adsorbate": [0.0, 0.63]}}, "HSE06": {"clean_slab_over_the_whole_zone": {"highest_filled": -7.19, "lowest_empty": -4.08}, "free_adsorbate": {"highest_filled": -8.32, "lowest_empty": -3.57}, "with_the_adsorbate_on_the_mesh": {"highest_filled": -7.13, "lowest_empty": -4.17, "shares_of_those_on_the_adsorbate": [0.0, 0.6]}}}, "runs_below": "They are those on the slab with its adsorbate, and any that ran out of memory. The references' had like inputs, and are left out with their warnings. The first steps were stopped after six on purpose, which the DFT code can call a failure.", "run_times": ["search for poses with the learned potential PET-MAD-S 1.6.0 and D3 (122 atoms): 471 s on 16 vCPUs (Intel Xeon).", "r²SCAN+rVV10 first steps from several poses in the DFT code, 4 runs (122 atoms): 155 to 619 s each on 8 vCPUs (AMD EPYC, Intel Xeon).", "r²SCAN+rVV10 relaxation, 6 runs (122 atoms): 54 to 259 s each on 8 vCPUs (AMD EPYC, Intel Xeon).", "relaxations with a learned potential, and not DFT (122 atoms): 23 s on one shared H100.", "r²SCAN+rVV10 forces at displaced structures, for vibrations, in the DFT code (122 atoms): 1,275 s on 8 vCPUs (Intel Xeon).", "r²SCAN+rVV10 single point, 4 runs (122 atoms): 92 to 588 s each on 8 vCPUs (AMD EPYC, Intel Xeon).", "rev-vdW-DF2 and RPBE single points, 2 runs (122 atoms): 83 to 86 s each on 8 vCPUs (Intel Xeon).", "HSE06 single point, 2 runs (122 atoms): 359 to 1,007 s each on 8 vCPUs (AMD EPYC, Intel Xeon).", "ωB97M-V single point, 2 runs (122 atoms): 1,797 to 3,583 s each on 8 vCPUs (Intel Xeon)."]}